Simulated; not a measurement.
{"material": "monolayer MoSSe (S side down) on Ni(111)", "family": "contacts to monolayer semiconductors", "design": {"channel": "S-down-MoSSe", "contact": "Ni", "face": null}, "system": "monolayer MoSSe (S side down) on Ni(111)", "channel": "MoSSe (S side down)", "contact": "Ni", "contact_structure": "fcc", "contact_face": "(111)", "method": "One unstrained sheet on a slab of the contact, relaxed in r²SCAN+rVV10 by our DFT code, with 0.1 eV of Gaussian smearing, from a structure that the learned potential PET-MAD had chosen and relaxed. The free sheet's HSE06 band edges, with spin–orbit shifts from r²SCAN in VASP, are placed by the electrostatic potential at the sheet's innermost atoms. The values are the cells' weighted mean.", "check_against_measurements": {"summary": "Against published spectra of 18 monolayers on clean conductors (such as those of Bruix et al.), hole barriers were 0.20 eV off (root mean square, and 0.64 at worst), and the change from one channel to another 0.13 eV off, while three monolayer transistors' electron barriers (Xing et al. and Liu et al.) were 0.16 to 0.63 eV under the calculated ones. The change from one contact to another is much less sure: in those spectra it was 0.23 eV off, no better than predicting no change (0.20), and in devices, mostly of thicker flakes that were calculated as one sheet, it was 0.34 eV off against 0.42, a gain that rests on one laboratory's series, with only 5 of 14 large calculated changes measured at half their size or more. One more measured contact gave no result, as its relaxation didn't settle. A later comparison, with one spectrum each of MoSSe, WSSe, PtTe₂, phosphorene, arsenene and PbI₂ (such as that of Sakano et al.), was worse: their hole barriers were 0.38 eV off (0.73 for phosphorene), and a change of channel 0.41 eV, against 0.73 for predicting none. Beyond those, only the dichalcogenides of Mo and W, PtSe₂, InSe and GaSe were compared. The other properties, the metallic compounds and most of the other contacts weren't.", "properties": {"electron barrier": {"bar": "missed, with an error of 0.23 eV in a change of contact in spectra, against 0.20 for predicting no change, though it met the bar in devices and, over all the spectra, for a change of channel", "least_change_taken_as_resolved": "0.45 eV"}, "hole barrier": {"bar": "missed, with an error of 0.23 eV in a change of contact in spectra, against 0.20 for predicting no change, though it met the bar in devices and, over all the spectra, for a change of channel", "least_change_taken_as_resolved": "0.45 eV"}}, "failed": {"a barrier's change between two contacts, against spectra": "an error in a change of 0.23 eV, against a bar of 0.40 and 0.20 for predicting no change, though it beat that against devices"}}, "limits": "This is an ideal, clean and static contact to an undoped sheet, unlike a metal that is evaporated straight onto one. The free sheet's edges are moved rigidly, which leaves out the contact's screening of the gap and the mixing of their states. Barriers read from transistors can be far lower. Only pure Fe, Co and Ni have spin, and no charge density wave is looked for, though a contact's free top layer can relax into one. The sheet can shift one thin slab's work function by up to about 0.3 eV.", "notes": ["its edges are moved with the potential at its middle, so once carriers enter a band that lies on one side, the barriers can be off by about 0.3 eV"], "caution": "Some of these results are doubtful; see the notes after them.", "definitions": "The electron barrier is the sheet's conduction edge less the Fermi level, and the hole barrier the Fermi level less its valence edge. The spacing is between the two facing planes of atoms. The work of separation parts the two without letting either relax.", "free_sheet": {"structure": "Janus 2H", "lattice_A": [3.237, 3.237], "ionisation_energy_eV": 6.376, "electron_affinity_eV": 4.429}, "values": {"electron_barrier_eV": 0.685, "hole_barrier_eV": 1.262, "work_function_of_slab_underside_eV": 4.993, "vacuum_level_change_on_adding_sheet_eV": -0.675, "rigid_work_of_separation_J_per_m2": 1.475, "spacing_between_outer_planes_A": 2.034}, "cells": [{"contact_thickness": "5 planes", "contact_strains": [-0.0017, -0.0017], "area_A2": 36.29, "weight": 0.5, "values": {"electron_barrier_eV": 0.683, "hole_barrier_eV": 1.264, "work_function_of_slab_underside_eV": 4.991, "vacuum_level_change_on_adding_sheet_eV": -0.673, "rigid_work_of_separation_J_per_m2": 1.46, "spacing_between_outer_planes_A": 2.039}, "largest_force_eV_per_A": 0.015, "structure_from_learned_potential": {"cell_A": [[6.473, 0.0, 0.0], [-3.237, 5.606, 0.0], [0.0, 0.0, 27.206]], "symbols": ["Mo", "S", "Se", "Mo", "S", "Se", "Mo", "S", "Se", "Mo", "S", "Se", "Ni", "Ni", "Ni", "Ni", "Ni", "Ni", "Ni", "Ni", "Ni", "Ni", "Ni", "Ni", "Ni", "Ni", "Ni", "Ni", "Ni", "Ni", "Ni", "Ni", "Ni", "Ni", "Ni", "Ni", "Ni", "Ni", "Ni", "Ni", "Ni", "Ni", "Ni", "Ni", "Ni", "Ni", "Ni"], "positions_A": [[2.997, 2.565, 18.521], [3.003, 4.446, 16.926], [3.014, 4.425, 20.205], [1.384, 5.326, 18.522], [1.395, 7.218, 17.054], [1.395, 7.217, 20.186], [6.274, 2.55, 18.521], [6.23, 4.39, 16.923], [6.241, 4.409, 20.206], [4.632, 5.348, 18.509], [4.665, 7.211, 16.924], [4.64, 7.212, 20.204], [-0.022, -0.031, 14.95], [2.297, 0.834, 14.951], [0.486, 2.367, 14.964], [-1.351, 3.999, 14.947], [4.624, 1.601, 14.951], [2.792, 3.241, 14.968], [0.881, 4.802, 14.966], [2.312, 4.538, 12.958], [-1.85, 5.339, 12.958], [-0.462, 1.335, 12.958], [4.161, 2.936, 12.958], [3.699, 0.534, 12.958], [1.85, 2.136, 12.958], [0.0, 3.737, 12.958], [1.387, 3.47, 10.959], [3.699, 4.271, 10.959], [5.086, 0.267, 10.959], [3.237, 1.869, 10.959], [-0.462, 5.072, 10.959], [0.925, 1.068, 10.959], [-0.925, 2.67, 10.959], [0.462, 2.403, 8.972], [2.774, 3.204, 8.972], [0.925, 4.805, 8.972], [2.312, 0.801, 8.972], [-1.387, 4.004, 8.972], [0.0, 0.0, 8.972], [4.624, 1.602, 8.972], [-0.462, 1.335, 7.0], [1.85, 2.136, 7.0], [0.0, 3.737, 7.0], [-1.85, 5.339, 7.0], [4.161, 2.936, 7.0], [2.312, 4.538, 7.0], [3.699, 0.534, 7.0]]}, "structure_after_dft": {"cell_A": [[6.473, 0.0, 0.0], [-3.237, 5.606, 0.0], [0.0, 0.0, 27.206]], "symbols": ["Mo", "S", "Se", "Mo", "S", "Se", "Mo", "S", "Se", "Mo", "S", "Se", "Ni", "Ni", "Ni", "Ni", "Ni", "Ni", "Ni", "Ni", "Ni", "Ni", "Ni", "Ni", "Ni", "Ni", "Ni", "Ni", "Ni", "Ni", "Ni", "Ni", "Ni", "Ni", "Ni", "Ni", "Ni", "Ni", "Ni", "Ni", "Ni", "Ni", "Ni", "Ni", "Ni", "Ni", "Ni"], "positions_A": [[2.999, 2.556, 18.574], [3.002, 4.441, 16.965], [3.018, 4.42, 20.258], [1.389, 5.328, 18.575], [1.394, 7.214, 17.101], [1.394, 7.215, 20.256], [6.268, 2.548, 18.574], [6.23, 4.389, 16.964], [6.24, 4.412, 20.26], [4.632, 5.346, 18.558], [4.661, 7.209, 16.964], [4.636, 7.207, 20.259], [-0.019, -0.033, 14.949], [2.294, 0.836, 14.949], [0.49, 2.37, 14.963], [-1.348, 4.005, 14.949], [4.625, 1.603, 14.976], [2.791, 3.244, 14.963], [0.883, 4.8, 14.964], [2.312, 4.538, 12.958], [-1.85, 5.339, 12.958], [-0.462, 1.335, 12.958], [4.161, 2.936, 12.958], [3.699, 0.534, 12.958], [1.85, 2.136, 12.958], [0.0, 3.737, 12.958], [1.387, 3.47, 10.954], [3.699, 4.271, 10.954], [5.086, 0.267, 10.954], [3.237, 1.869, 10.954], [-0.462, 5.072, 10.954], [0.925, 1.068, 10.954], [-0.925, 2.67, 10.954], [0.462, 2.403, 8.953], [2.774, 3.204, 8.953], [0.925, 4.805, 8.953], [2.312, 0.801, 8.953], [-1.387, 4.004, 8.953], [0.0, 0.0, 8.953], [4.624, 1.602, 8.953], [-0.462, 1.335, 6.968], [1.85, 2.136, 6.968], [0.0, 3.737, 6.968], [-1.85, 5.339, 6.968], [4.161, 2.936, 6.968], [2.312, 4.538, 6.968], [3.699, 0.534, 6.968]]}}, {"contact_thickness": "6 planes", "contact_strains": [-0.0017, -0.0017], "area_A2": 36.29, "weight": 0.5, "values": {"electron_barrier_eV": 0.688, "hole_barrier_eV": 1.259, "work_function_of_slab_underside_eV": 4.996, "vacuum_level_change_on_adding_sheet_eV": -0.677, "rigid_work_of_separation_J_per_m2": 1.49, "spacing_between_outer_planes_A": 2.029}, "largest_force_eV_per_A": 0.009, "structure_from_learned_potential": {"cell_A": [[6.473, 0.0, 0.0], [-3.237, 5.606, 0.0], [0.0, 0.0, 29.203]], "symbols": ["Mo", "S", "Se", "Mo", "S", "Se", "Mo", "S", "Se", "Mo", "S", "Se", "Ni", "Ni", "Ni", "Ni", "Ni", "Ni", "Ni", "Ni", "Ni", "Ni", "Ni", "Ni", "Ni", "Ni", "Ni", "Ni", "Ni", "Ni", "Ni", "Ni", "Ni", "Ni", "Ni", "Ni", "Ni", "Ni", "Ni", "Ni", "Ni", "Ni", "Ni", "Ni", "Ni", "Ni", "Ni", "Ni", "Ni", "Ni", "Ni", "Ni", "Ni", "Ni"], "positions_A": [[2.11, 3.354, 20.518], [2.066, 5.194, 18.921], [2.077, 5.213, 22.203], [0.467, 6.152, 20.506], [0.501, 8.015, 18.922], [0.476, 8.015, 22.202], [5.305, 3.368, 20.518], [5.312, 5.249, 18.923], [5.322, 5.228, 22.202], [3.694, 6.129, 20.519], [3.704, 8.022, 19.052], [3.704, 8.021, 22.184], [-0.044, -0.003, 16.963], [2.288, 0.77, 16.946], [0.462, 2.402, 16.948], [-1.37, 4.042, 16.964], [4.608, 1.635, 16.948], [2.797, 3.168, 16.961], [0.96, 4.8, 16.944], [2.312, 4.538, 14.956], [-1.85, 5.339, 14.956], [-0.462, 1.335, 14.956], [4.161, 2.936, 14.956], [3.699, 0.534, 14.956], [1.85, 2.136, 14.956], [0.0, 3.737, 14.956], [1.387, 3.47, 12.958], [3.699, 4.271, 12.958], [5.086, 0.267, 12.958], [3.237, 1.869, 12.958], [-0.462, 5.072, 12.958], [0.925, 1.068, 12.958], [-0.925, 2.67, 12.958], [0.462, 2.403, 10.96], [2.774, 3.204, 10.96], [0.925, 4.805, 10.96], [2.312, 0.801, 10.96], [-1.387, 4.004, 10.96], [0.0, 0.0, 10.96], [4.624, 1.602, 10.96], [-0.462, 1.335, 8.973], [1.85, 2.136, 8.973], [0.0, 3.737, 8.973], [-1.85, 5.339, 8.973], [4.161, 2.936, 8.973], [2.312, 4.538, 8.973], [3.699, 0.534, 8.973], [5.086, 0.267, 7.0], [0.925, 1.068, 7.0], [-0.925, 2.67, 7.0], [3.699, 4.271, 7.0], [3.237, 1.869, 7.0], [1.387, 3.47, 7.0], [-0.462, 5.072, 7.0]]}, "structure_after_dft": {"cell_A": [[6.473, 0.0, 0.0], [-3.237, 5.606, 0.0], [0.0, 0.0, 29.203]], "symbols": ["Mo", "S", "Se", "Mo", "S", "Se", "Mo", "S", "Se", "Mo", "S", "Se", "Ni", "Ni", "Ni", "Ni", "Ni", "Ni", "Ni", "Ni", "Ni", "Ni", "Ni", "Ni", "Ni", "Ni", "Ni", "Ni", "Ni", "Ni", "Ni", "Ni", "Ni", "Ni", "Ni", "Ni", "Ni", "Ni", "Ni", "Ni", "Ni", "Ni", "Ni", "Ni", "Ni", "Ni", "Ni", "Ni", "Ni", "Ni", "Ni", "Ni", "Ni", "Ni"], "positions_A": [[2.104, 3.35, 20.566], [2.066, 5.19, 18.955], [2.077, 5.213, 22.251], [0.468, 6.148, 20.55], [0.497, 8.01, 18.956], [0.472, 8.009, 22.25], [5.309, 3.358, 20.566], [5.313, 5.243, 18.956], [5.328, 5.222, 22.25], [3.699, 6.13, 20.566], [3.704, 8.016, 19.093], [3.704, 8.017, 22.248], [-0.042, -0.005, 16.968], [2.294, 0.769, 16.951], [0.464, 2.404, 16.972], [-1.371, 4.045, 16.968], [4.606, 1.636, 16.951], [2.802, 3.17, 16.967], [0.963, 4.807, 16.951], [2.312, 4.538, 14.959], [-1.85, 5.339, 14.959], [-0.462, 1.335, 14.959], [4.161, 2.936, 14.959], [3.699, 0.534, 14.959], [1.85, 2.136, 14.959], [0.0, 3.737, 14.959], [1.387, 3.47, 12.958], [3.699, 4.271, 12.958], [5.086, 0.267, 12.958], [3.237, 1.869, 12.958], [-0.462, 5.072, 12.958], [0.925, 1.068, 12.958], [-0.925, 2.67, 12.958], [0.462, 2.403, 10.953], [2.774, 3.204, 10.953], [0.925, 4.805, 10.953], [2.312, 0.801, 10.953], [-1.387, 4.004, 10.953], [0.0, 0.0, 10.953], [4.624, 1.602, 10.953], [-0.462, 1.335, 8.952], [1.85, 2.136, 8.952], [0.0, 3.737, 8.952], [-1.85, 5.339, 8.952], [4.161, 2.936, 8.952], [2.312, 4.538, 8.952], [3.699, 0.534, 8.952], [5.086, 0.267, 6.969], [0.925, 1.068, 6.969], [-0.925, 2.67, 6.969], [3.699, 4.271, 6.969], [3.237, 1.869, 6.969], [1.387, 3.47, 6.969], [-0.462, 5.072, 6.969]]}}], "notes_on_the_results": {"notes": ["the sheet is polar, so its ionisation energy and affinity are those of the side that faces the contact; on the free sheet's far side the vacuum level differs from that side's by −0.74 eV, in r²SCAN", "the sheet is chemically bound, by over 1 J/m², so mixed states may lie in its gap, and the barriers only say where the free sheet's edges would lie"]}, "run_times": ["starting structure from the learned potential PET-MAD, 2 runs (47 to 54 atoms): 33 to 39 s each on 16 vCPUs (AMD EPYC).", "r²SCAN+rVV10 relaxation in our DFT code (47 atoms): 1,593 s on 16 vCPUs (Intel Xeon).", "r²SCAN+rVV10 single point in our DFT code, 2 runs (47 to 54 atoms): 581 to 806 s each on 60 vCPUs (AMD EPYC).", "r²SCAN+rVV10 single points on the whole and its two parts in our DFT code (47 atoms): 2,088 s on 16 vCPUs (Intel Xeon).", "r²SCAN+rVV10 relaxation in our DFT code (54 atoms): 388 s on 60 vCPUs (AMD EPYC).", "r²SCAN+rVV10 single points on the whole and its two parts in our DFT code (54 atoms): 532 s on 60 vCPUs (AMD EPYC)."]}